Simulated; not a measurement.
{"formula": "Mg2NiO4", "space_group": "Imma", "property": "shifts of the vibrations at Γ with pressure", "method": {"name": "harmonic modes at Γ, from force constants by perturbation theory in r²SCAN+U, in cells with 2% less and more volume, with the shape and atoms relaxed", "program": "The DFT code, with our own scripts for the modes and their slopes", "known_error": "In our tests on 14 insulators without moments, half of 62 measured slopes, all under 10 cm⁻¹ per GPa, were met within 0.4, and nine in ten within 1.1."}, "notes": ["A Grüneisen parameter is −d ln ν/d ln V, and a slope is that times the frequency over the bulk modulus, both at zero pressure and 0 K.", "Polar modes are taken at their transverse frequencies.", "In our tests, two codes' Grüneisen parameters differed by up to 0.15 for lines above 170 cm⁻¹, and mostly by up to 0.4 for those from 90 to 150, and none under 90 was compared.", "The remaining notes are on the crystal's structure and ground state.", "In a compound of low-spin Fe, Co or Ni without moments, the gap in r²SCAN+U can be too wide as well as too narrow."], "structure": {"cell": {"a": 5.778, "b": 5.806, "c": 8.367}, "sites": [["Mg", "4a", 0, 0, 0], ["Mg", "4e", 0, 0.25, 0.6069], ["Ni", "4c", 0.25, 0.25, 0.25], ["O", "8h", 0, 0.0339, 0.2494], ["O", "8i", 0.2349, 0.25, 0.0271]], "relaxed_in": "r²SCAN+U (U = 2.4 eV on Ni)", "starting_structure": "a guess, made by putting other elements into another crystal's structure, and relaxing or resizing it with learned potentials"}, "values": {"highest_mode_slope_cm-1_per_GPa": 5.5, "highest_mode_gruneisen_parameter": 1.25, "least_gruneisen_parameter_of_modes_from_50_cm-1": -0.32, "modes": [{"frequency_cm-1": 215, "symmetry": "B2u", "allowed_in": "infrared", "gruneisen_parameter": 1.1, "slope_cm-1_per_GPa": 1.5, "kinetic_energy_and_motion": "Mg 76%, O 24%"}, {"frequency_cm-1": 229, "symmetry": "B2u", "allowed_in": "infrared", "gruneisen_parameter": 0.49, "slope_cm-1_per_GPa": 0.7, "kinetic_energy_and_motion": "Mg 66%, O 20%"}, {"frequency_cm-1": 235, "symmetry": "B3u", "allowed_in": "infrared", "gruneisen_parameter": -0.32, "slope_cm-1_per_GPa": -0.5, "kinetic_energy_and_motion": "Ni 54%, O 34%"}, {"frequency_cm-1": 236, "symmetry": "Au", "allowed_in": "neither Raman nor infrared", "gruneisen_parameter": 0.07, "slope_cm-1_per_GPa": 0.1, "kinetic_energy_and_motion": "Ni 35%, O 33%, Mg 33%"}, {"frequency_cm-1": 264, "symmetry": "B3g", "allowed_in": "Raman", "gruneisen_parameter": 1.24, "slope_cm-1_per_GPa": 2.0, "kinetic_energy_and_motion": "Mg 82%, O 18%"}, {"frequency_cm-1": 267, "symmetry": "B3u", "allowed_in": "infrared", "gruneisen_parameter": 0.1, "slope_cm-1_per_GPa": 0.2, "kinetic_energy_and_motion": "Mg 44%, Ni 32%, O 24%"}, {"frequency_cm-1": 271, "symmetry": "B1u", "allowed_in": "infrared", "gruneisen_parameter": 0.86, "slope_cm-1_per_GPa": 1.5, "kinetic_energy_and_motion": "Mg 59%, Ni 23%, O 19%"}, {"frequency_cm-1": 284, "symmetry": "Ag", "allowed_in": "Raman", "gruneisen_parameter": 1.21, "slope_cm-1_per_GPa": 2.1, "kinetic_energy_and_motion": "Mg 64%, O 36%"}, {"frequency_cm-1": 287, "symmetry": "B2g", "allowed_in": "Raman", "gruneisen_parameter": 0.79, "slope_cm-1_per_GPa": 1.4, "kinetic_energy_and_motion": "Mg 64%, O 36%"}, {"frequency_cm-1": 340, "symmetry": "B1u", "allowed_in": "infrared", "gruneisen_parameter": 1.32, "slope_cm-1_per_GPa": 2.8, "kinetic_energy_and_motion": "Mg 74%, Ni 21%"}, {"frequency_cm-1": 355, "symmetry": "B3g", "allowed_in": "Raman", "gruneisen_parameter": 1.45, "slope_cm-1_per_GPa": 3.2, "kinetic_energy_and_motion": "O 97%"}, {"frequency_cm-1": 357, "symmetry": "B1g", "allowed_in": "Raman", "gruneisen_parameter": 1.18, "slope_cm-1_per_GPa": 2.6, "kinetic_energy_and_motion": "O 100%; stretches Mg–O"}, {"frequency_cm-1": 360, "symmetry": "Au", "allowed_in": "neither Raman nor infrared", "gruneisen_parameter": 0.73, "slope_cm-1_per_GPa": 1.6, "kinetic_energy_and_motion": "Ni 52%, Mg 42%"}, {"frequency_cm-1": 364, "symmetry": "B2u", "allowed_in": "infrared", "gruneisen_parameter": 2.01, "slope_cm-1_per_GPa": 4.5, "kinetic_energy_and_motion": "Mg 69%, O 18%; stretches Mg–O"}, {"frequency_cm-1": 422, "symmetry": "Ag", "allowed_in": "Raman", "gruneisen_parameter": 1.15, "slope_cm-1_per_GPa": 3.0, "kinetic_energy_and_motion": "O 85%, Mg 15%"}, {"frequency_cm-1": 437, "symmetry": "B1u", "allowed_in": "infrared", "gruneisen_parameter": 1.24, "slope_cm-1_per_GPa": 3.4, "kinetic_energy_and_motion": "Ni 59%, Mg 35%"}, {"frequency_cm-1": 439, "symmetry": "B2g", "allowed_in": "Raman", "gruneisen_parameter": 1.16, "slope_cm-1_per_GPa": 3.2, "kinetic_energy_and_motion": "O 99%; stretches Ni–O"}, {"frequency_cm-1": 444, "symmetry": "B1g", "allowed_in": "Raman", "gruneisen_parameter": 1.2, "slope_cm-1_per_GPa": 3.3, "kinetic_energy_and_motion": "O 100%; stretches Ni–O"}, {"frequency_cm-1": 456, "symmetry": "Au", "allowed_in": "neither Raman nor infrared", "gruneisen_parameter": 1.44, "slope_cm-1_per_GPa": 4.1, "kinetic_energy_and_motion": "O 83%; stretches Ni–O"}, {"frequency_cm-1": 457, "symmetry": "B3u", "allowed_in": "infrared", "gruneisen_parameter": 1.4, "slope_cm-1_per_GPa": 4.0, "kinetic_energy_and_motion": "Mg 83%; stretches Mg–O"}, {"frequency_cm-1": 471, "symmetry": "B3u", "allowed_in": "infrared", "gruneisen_parameter": 1.55, "slope_cm-1_per_GPa": 4.6, "kinetic_energy_and_motion": "O 69%, Ni 31%; stretches Ni–O"}, {"frequency_cm-1": 471, "symmetry": "B2u", "allowed_in": "infrared", "gruneisen_parameter": 1.49, "slope_cm-1_per_GPa": 4.4, "kinetic_energy_and_motion": "O 78%, Mg 16%; stretches Mg–O"}, {"frequency_cm-1": 489, "symmetry": "B1u", "allowed_in": "infrared", "gruneisen_parameter": 1.26, "slope_cm-1_per_GPa": 3.9, "kinetic_energy_and_motion": "Mg 60%, O 39%; stretches Mg–O"}, {"frequency_cm-1": 497, "symmetry": "B3g", "allowed_in": "Raman", "gruneisen_parameter": 1.8, "slope_cm-1_per_GPa": 5.6, "kinetic_energy_and_motion": "O 87%; stretches Mg–O"}, {"frequency_cm-1": 509, "symmetry": "B1u", "allowed_in": "infrared", "gruneisen_parameter": 1.05, "slope_cm-1_per_GPa": 3.4, "kinetic_energy_and_motion": "O 58%, Mg 24%, Ni 18%"}, {"frequency_cm-1": 525, "symmetry": "B2u", "allowed_in": "infrared", "gruneisen_parameter": 1.54, "slope_cm-1_per_GPa": 5.0, "kinetic_energy_and_motion": "O 55%, Mg 41%; stretches Mg–O"}, {"frequency_cm-1": 535, "symmetry": "B2g", "allowed_in": "Raman", "gruneisen_parameter": 0.94, "slope_cm-1_per_GPa": 3.1, "kinetic_energy_and_motion": "O 88%; stretches Ni–O"}, {"frequency_cm-1": 544, "symmetry": "B3u", "allowed_in": "infrared", "gruneisen_parameter": 1.01, "slope_cm-1_per_GPa": 3.4, "kinetic_energy_and_motion": "O 47%, Ni 41%; stretches Ni–O"}, {"frequency_cm-1": 545, "symmetry": "Au", "allowed_in": "neither Raman nor infrared", "gruneisen_parameter": 1.42, "slope_cm-1_per_GPa": 4.8, "kinetic_energy_and_motion": "O 79%, Mg 20%; stretches Mg–O"}, {"frequency_cm-1": 548, "symmetry": "Ag", "allowed_in": "Raman", "gruneisen_parameter": 1.16, "slope_cm-1_per_GPa": 4.0, "kinetic_energy_and_motion": "O 92%"}, {"frequency_cm-1": 560, "symmetry": "B3g", "allowed_in": "Raman", "gruneisen_parameter": 1.43, "slope_cm-1_per_GPa": 5.0, "kinetic_energy_and_motion": "O 98%; stretches Mg–O"}, {"frequency_cm-1": 569, "symmetry": "B1u", "allowed_in": "infrared", "gruneisen_parameter": 1.31, "slope_cm-1_per_GPa": 4.7, "kinetic_energy_and_motion": "O 75%, Ni 23%; stretches Ni–O"}, {"frequency_cm-1": 597, "symmetry": "B1u", "allowed_in": "infrared", "gruneisen_parameter": 1.39, "slope_cm-1_per_GPa": 5.2, "kinetic_energy_and_motion": "O 80%, Ni 16%; stretches Mg–O and Ni–O"}, {"frequency_cm-1": 602, "symmetry": "Ag", "allowed_in": "Raman", "gruneisen_parameter": 1.52, "slope_cm-1_per_GPa": 5.7, "kinetic_energy_and_motion": "O 94%; stretches Mg–O and Ni–O"}, {"frequency_cm-1": 617, "symmetry": "B2u", "allowed_in": "infrared", "gruneisen_parameter": 1.4, "slope_cm-1_per_GPa": 5.4, "kinetic_energy_and_motion": "O 68%, Ni 28%; stretches Ni–O and Mg–O"}, {"frequency_cm-1": 680, "symmetry": "B2g", "allowed_in": "Raman", "gruneisen_parameter": 1.32, "slope_cm-1_per_GPa": 5.6, "kinetic_energy_and_motion": "O 77%, Mg 23%; stretches Mg–O"}, {"frequency_cm-1": 684, "symmetry": "B3u", "allowed_in": "infrared", "gruneisen_parameter": 1.35, "slope_cm-1_per_GPa": 5.8, "kinetic_energy_and_motion": "O 73%, Mg 20%; stretches Mg–O"}, {"frequency_cm-1": 706, "symmetry": "Ag", "allowed_in": "Raman", "gruneisen_parameter": 1.13, "slope_cm-1_per_GPa": 5.0, "kinetic_energy_and_motion": "O 94%; stretches Mg–O"}, {"frequency_cm-1": 709, "symmetry": "B1u", "allowed_in": "infrared", "gruneisen_parameter": 1.25, "slope_cm-1_per_GPa": 5.5, "kinetic_energy_and_motion": "O 82%; stretches Mg–O"}], "bulk_modulus_GPa": 160, "percent_change_of_axes_for_1_percent_of_volume": {"a": 0.31, "b": 0.39, "c": 0.3}}, "ground_state": {"method": "r²SCAN+U", "program": "dft", "energy_above_hull_meV_per_atom": 95, "magnetic_order": "none"}, "notes_on_the_results": {"notes": ["A separate calculation of its harmonic spectrum, by frozen waves, found no imaginary mode at its own wavevectors."]}, "run_times": {"this_property": ["r²SCAN+U relaxation in a fixed cell, 6 runs (14 atoms, 300 k-points): from 10 s to 15 s (both of those: 3 steps) on 16 vCPUs (AMD EPYC), summing to 71 s.", "r²SCAN+U DFPT Γ-point phonons with their ground state, 3 runs (14 atoms, 180 k-points): 22 to 30 s each on 16 vCPUs (AMD EPYC), summing to 78 s.", "Together these used 40 vCPU-minutes."]}}